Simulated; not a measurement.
{"formula": "Ca2Pt3GeSi4", "space_group": "P-4m2", "property": "optical response and colour of a metal", "method": {"name": "r²SCAN", "program": "dft", "known_error": "In our tests on 21 metals, its reflectance near 633 nm missed the measured one by 4 percentage points in the median, but by 19 to 28 in copper, TiN and AuAl₂, and in an earlier test by 38 in VN."}, "notes": ["The spectrum is that of independent particles, without local fields or spin–orbit coupling. The free electrons' damping isn't calculated, but taken as 0.1 eV. The transitions between bands are smeared by 0.1 eV, and their lifetimes, which would smooth peaks and dips, are left out.", "A reflectance is a flat surface's at normal incidence, and the colour is that of its mirror reflection in daylight. They and ε are means over polarisations. The film is free-standing and has that mean ε, and the sunlight is AM1.5G. The sphere is far smaller than the wavelength, and a value for a range is a mean over photon energy.", "The lowest plasmon is taken as the first energy at which ε₁ rises through zero with an ε₂ under 2, or under 5 if that zero is sharp. The strongest peak of energy loss can lie far higher. Over 8 eV ε₁ often grazes zero, so the plasmon can be many eV wide, and another zero could have counted. Its energy hasn't been tested against measurement."], "structure": {"cell": {"a": 4.205, "c": 10.007}, "sites": [["Ca", "2g", 0, 0.5, 0.2539], ["Pt", "1a", 0, 0, 0], ["Pt", "2g", 0, 0.5, 0.6227], ["Ge", "1b", 0.5, 0.5, 0], ["Si", "1c", 0.5, 0.5, 0.5], ["Si", "1d", 0, 0, 0.5], ["Si", "2g", 0, 0.5, 0.8602]], "relaxed_in": "r²SCAN", "starting_structure": "a calculated one from the Alexandria database"}, "values": {"unscreened_plasma_energy_of_free_electrons_eV": 4.9, "least_unscreened_plasma_energy_over_polarisations_eV": 2.43, "polarisation_of_plasmon_and_onset": "across c", "lowest_plasmon_eV": 17.26, "interband_onset_eV": null, "reflectance_percent": {"450 nm": 47, "550 nm": 55, "633 nm": 57, "650 nm": 58}, "permittivity_at_633_nm": {"ε1": -5.0, "ε2": 16}, "interband_ε2": {"0.5 eV": 88, "0.75 eV": 44, "1 eV": 28, "1.25 eV": 20, "1.5 eV": 21, "2 eV": 15, "3 eV": 9.0, "5 eV": 7.6}, "plasmonic_quality_−ε1/ε2_at_633_nm": 0.32, "colour_CIELAB": {"L*": 79, "a*": 0, "b*": 8, "C*": 8}, "sunlight_absorbed_by_an_opaque_piece_percent": 38, "daylight_through_a_10_nm_film_percent": 31, "width_of_hyperbolic_range_eV": 0.0, "absorption_of_a_small_sphere_in_water_um2_per_um3": {"400 to 700 nm": 22, "700 to 1350 nm": 5.6}, "mean_interband_ε2_from_800_to_2500_nm": 35}, "ground_state": {"method": "r²SCAN", "program": "dft", "energy_above_hull_meV_per_atom": 47, "magnetic_order": "none"}, "notes_on_the_results": {"notes": ["The free electrons' plasma energy is 4.90 eV (5.8 across c and 2.4 along c). The plasmon is given for light polarised across c, where the crystal conducts best. That polarisation's ε₁ first rises through zero at 3.12 eV, but with an ε₂ of 8.0 that is too damped to count as a plasmon. The lowest zero that is sharp, or has little loss, is the plasmon at 17.26 eV.", "For light polarised across c, the ε₂ of the transitions between bands is already over 1 at 0.3 eV, the lowest energy that is looked at, so no onset is given. A clear window, in which it stays under 1 just above the plasmon, is looked for only where the plasmon lies under 5 eV.", "At 633 nm, by axis, ε is −7.7 + 15i across c and 0.27 + 16i along c. Depending on the polarisation, it reflects 61% across c and 50% along c, a contrast of 12 points by the unrounded values.", "The absorption of a small sphere of it in water has no strong, clear peak between 0.5 and 5 eV, but rises to 59 μm² per μm³ by 5 eV. The sphere's plasmon needs ε₁ near −3.5 and a small ε₂.", "From 3.64 eV to 4.93 eV, ε₁ is negative for one polarisation and positive for another, and that is the widest of several such stretches. But to count as hyperbolic it has to be larger in size than ε₂ in both, and no such range is 0.05 eV wide. Within that stretch it comes nearest at 4.20 eV, where ε is −0.95 + 8.6i across c and 0.74 + 9.6i along c."]}, "run_times": {"this_property": ["r²SCAN single point with independent-particle optics (10 atoms, 300 k-points, 75-point k-mesh for the optics, 132 bands, k·p interpolation between the k-points): 76 s on 4 vCPUs (AMD EPYC)."]}}